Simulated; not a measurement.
{"series": "Core levels after adsorption of trimethylsilyl compounds, Me3SiX, on bare Cu(111)", "what_changes": "the group X", "about": "These values are gathered from the members' own records, and the series may have further members that aren't given here. A pair of members is compared in the methods that have both. The methods disagree on it if two put it in opposite orders, each by more than any stated margin, and it's otherwise too close to tell if one is within that margin. Signs are counted likewise. A percentage is null where the mean size is within the margin. Agreement between methods doesn't show that they're right.", "quantities": [{"quantity": "Si 2p3/2 binding energy from the Fermi level, in eV", "methods_and_checks": ["Plane-wave PAW DFT in VASP 6.6.1, as the difference of total energies with and without a core hole, corrected on a surface for the hole's periodic images. Each functional takes the same structure, which r²SCAN+rVV10 in our DFT code relaxed, mostly from a learned potential's proposal. Each element's binding energies are tied to one measured line, so the functionals' agreement on their size shows little, and it's their changes between members that test them. The runs have a frozen core, and on our test molecules r²SCAN's 2p shifts of Al, Si, P and S were on average 6 to 7% larger than all-electron PySCF's, by up to 0.6 eV, and some metals' were off by as large a share or more. A small shift whose initial- and final-state parts nearly cancel can be off by a larger one. A member with unlike atoms of an element gives the sort that its note names. Unless the quantity names an element, that atom can be of another element from one member to the next, as the one that binds comes first. Outside metals each face has its own zero, its vacuum level, so a change of binding energy between faces includes that of their potentials, and spectra wouldn't show it as it stands. Members can differ in their site and coverage, and their own records have the known errors."], "members": [{"member": "SiHMe3", "note": "2p3/2 of Si in SiHMe3, bonded to H and 3 C; its sort is unchecked against measurements", "r²SCAN": 100.27, "RPBE": 100.28, "PBEsol": 100.19}, {"member": "SiMe3Cl", "note": "2p3/2 of Si in SiMe3Cl, bonded to 3 C and Cl; its own record has a doubt; its sort is unchecked against measurements. With a hole in every cell the work function is under 2 eV, so the species probably draws too many electrons.", "r²SCAN": 101.48, "RPBE": 101.42, "PBEsol": 101.31}, {"member": "SiMe3(OH)", "note": "2p3/2 of Si in SiMe3(OH), bonded to O and 3 C; its own record has a doubt; its sort is unchecked against measurements. With a hole in every cell the work function is under 2 eV, so the species probably draws too many electrons.", "r²SCAN": 101.35, "RPBE": 101.33, "PBEsol": 101.19}, {"member": "SiMe3(OMe)", "note": "2p3/2 of Si in SiMe3(OMe), bonded to O and 3 C; its own record has a doubt; its sort is unchecked against measurements. With a hole in every cell the work function is under 2 eV, so the species probably draws too many electrons.", "r²SCAN": 101.23, "RPBE": 101.22, "PBEsol": 101.07}, {"member": "SiMe3(NH2)", "note": "2p3/2 of Si in SiMe3(NH2), bonded to N and 3 C; its own record has a doubt; its sort is unchecked against measurements. With a hole in every cell the work function is under 2 eV, so the species probably draws too many electrons.", "r²SCAN": 101.17, "RPBE": 101.17, "PBEsol": 101.05}, {"member": "SiMe3(NMe2)", "note": "2p3/2 of Si in SiMe3(NMe2), bonded to N and 3 C; its own record has a doubt; its sort is unchecked against measurements. With a hole in every cell the work function is under 2 eV, so the species probably draws too many electrons.", "r²SCAN": 101.06, "RPBE": 101.06, "PBEsol": 100.93}, {"member": "SiMe3(NC4H8)", "note": "2p3/2 of Si in SiMe3(NC4H8), bonded to N and 3 C; its sort is unchecked against measurements", "r²SCAN": 100.8, "RPBE": 100.82, "PBEsol": 100.69}], "agreement": {"margin": 0.1, "all methods": {"on_each_member's_sign": {"agree": 7, "disagree": 0}, "on_each_pair's_order": {"agree": 19, "disagree": 0, "too_close_to_tell": 2}}, "RPBE against r²SCAN": {"on_each_member's_sign": {"agree": 7, "disagree": 0}, "on_each_pair's_order": {"agree": 19, "disagree": 0, "too_close_to_tell": 2}, "mean_difference": -0.00857, "mean_absolute_difference_as_percent_of_the_mean_size": 0.0, "mean_absolute_difference_in_changes_between_members_as_percent_of_their_mean_size": 6.3}, "PBEsol against r²SCAN": {"on_each_member's_sign": {"agree": 7, "disagree": 0}, "on_each_pair's_order": {"agree": 20, "disagree": 0, "too_close_to_tell": 1}, "mean_difference": -0.133, "mean_absolute_difference_as_percent_of_the_mean_size": 0.1, "mean_absolute_difference_in_changes_between_members_as_percent_of_their_mean_size": 8.4}}}, {"quantity": "shift of the named atom's line from the free molecule's, in eV", "methods_and_checks": ["Plane-wave PAW DFT in VASP 6.6.1, as the difference of total energies with and without a core hole, corrected on a surface for the hole's periodic images. Each functional takes the same structure, which r²SCAN+rVV10 in our DFT code relaxed, mostly from a learned potential's proposal. Each element's binding energies are tied to one measured line, so the functionals' agreement on their size shows little, and it's their changes between members that test them. The runs have a frozen core, and on our test molecules r²SCAN's 2p shifts of Al, Si, P and S were on average 6 to 7% larger than all-electron PySCF's, by up to 0.6 eV, and some metals' were off by as large a share or more. A small shift whose initial- and final-state parts nearly cancel can be off by a larger one. A member with unlike atoms of an element gives the sort that its note names. Unless the quantity names an element, that atom can be of another element from one member to the next, as the one that binds comes first. Outside metals each face has its own zero, its vacuum level, so a change of binding energy between faces includes that of their potentials, and spectra wouldn't show it as it stands. Members can differ in their site and coverage, and their own records have the known errors."], "members": [{"member": "SiHMe3", "note": "2p3/2 of Si in SiHMe3, bonded to H and 3 C; counted from free SiHMe3's Si bonded to H and 3 C; its sort is unchecked against measurements", "r²SCAN": -0.85, "RPBE": -1.03, "PBEsol": -0.88}, {"member": "SiMe3Cl", "note": "2p3/2 of Si in SiMe3Cl, bonded to 3 C and Cl; counted from free SiMe3Cl's Si bonded to 3 C and Cl; its own record has a doubt; its sort is unchecked against measurements. With a hole in every cell the work function is under 2 eV, so the species probably draws too many electrons.", "r²SCAN": -0.58, "RPBE": -0.78, "PBEsol": -0.66}, {"member": "SiMe3(OH)", "note": "2p3/2 of Si in SiMe3(OH), bonded to O and 3 C; counted from free SiMe3(OH)'s Si bonded to O and 3 C; its own record has a doubt; its sort is unchecked against measurements. With a hole in every cell the work function is under 2 eV, so the species probably draws too many electrons.", "r²SCAN": -0.28, "RPBE": -0.45, "PBEsol": -0.35}, {"member": "SiMe3(OMe)", "note": "2p3/2 of Si in SiMe3(OMe), bonded to O and 3 C; counted from free SiMe3(OMe)'s Si bonded to O and 3 C; its own record has a doubt; its sort is unchecked against measurements. With a hole in every cell the work function is under 2 eV, so the species probably draws too many electrons.", "r²SCAN": -0.24, "RPBE": -0.4, "PBEsol": -0.31}, {"member": "SiMe3(NH2)", "note": "2p3/2 of Si in SiMe3(NH2), bonded to N and 3 C; counted from free SiMe3(NH2)'s Si bonded to N and 3 C; its own record has a doubt; its sort is unchecked against measurements. With a hole in every cell the work function is under 2 eV, so the species probably draws too many electrons.", "r²SCAN": -0.01, "RPBE": -0.18, "PBEsol": -0.06}, {"member": "SiMe3(NMe2)", "note": "2p3/2 of Si in SiMe3(NMe2), bonded to N and 3 C; counted from free SiMe3(NMe2)'s Si bonded to N and 3 C; its own record has a doubt; its sort is unchecked against measurements. With a hole in every cell the work function is under 2 eV, so the species probably draws too many electrons.", "r²SCAN": 0.06, "RPBE": -0.12, "PBEsol": 0.0}, {"member": "SiMe3(NC4H8)", "note": "2p3/2 of Si in SiMe3(NC4H8), bonded to N and 3 C; counted from free SiMe3(NC4H8)'s Si bonded to N and 3 C; its sort is unchecked against measurements", "r²SCAN": -0.05, "RPBE": -0.2, "PBEsol": -0.09}], "agreement": {"margin": 0.1, "all methods": {"on_each_member's_sign": {"agree": 4, "disagree": 0, "too_close_to_tell": 3}, "on_each_pair's_order": {"agree": 17, "disagree": 0, "too_close_to_tell": 4}}, "RPBE against r²SCAN": {"on_each_member's_sign": {"agree": 4, "disagree": 0, "too_close_to_tell": 3}, "on_each_pair's_order": {"agree": 17, "disagree": 0, "too_close_to_tell": 4}, "mean_difference": -0.173, "mean_absolute_difference_as_percent_of_the_mean_size": 58.5, "mean_absolute_difference_in_changes_between_members_as_percent_of_their_mean_size": 4.9}, "PBEsol against r²SCAN": {"on_each_member's_sign": {"agree": 4, "disagree": 0, "too_close_to_tell": 3}, "on_each_pair's_order": {"agree": 17, "disagree": 0, "too_close_to_tell": 4}, "mean_difference": -0.0571, "mean_absolute_difference_as_percent_of_the_mean_size": 19.3, "mean_absolute_difference_in_changes_between_members_as_percent_of_their_mean_size": 5.6}}}, {"quantity": "C 1s binding energy from the Fermi level, in eV", "methods_and_checks": ["Plane-wave PAW DFT in VASP 6.6.1, as the difference of total energies with and without a core hole, corrected on a surface for the hole's periodic images. Each functional takes the same structure, which r²SCAN+rVV10 in our DFT code relaxed, mostly from a learned potential's proposal. Each element's binding energies are tied to one measured line, so the functionals' agreement on their size shows little, and it's their changes between members that test them. The runs have a frozen core, and on our test molecules r²SCAN's 2p shifts of Al, Si, P and S were on average 6 to 7% larger than all-electron PySCF's, by up to 0.6 eV, and some metals' were off by as large a share or more. A small shift whose initial- and final-state parts nearly cancel can be off by a larger one. A member with unlike atoms of an element gives the sort that its note names. Unless the quantity names an element, that atom can be of another element from one member to the next, as the one that binds comes first. Outside metals each face has its own zero, its vacuum level, so a change of binding energy between faces includes that of their potentials, and spectra wouldn't show it as it stands. Members can differ in their site and coverage, and their own records have the known errors."], "members": [{"member": "SiHMe3", "note": "1s of C in SiHMe3, bonded to 3 H and Si; its own record has a doubt; its sort is unchecked against measurements. With a hole in every cell the work function is under 2 eV, so the species probably draws too many electrons.", "r²SCAN": 284.6, "RPBE": 284.7, "PBEsol": 284.55}, {"member": "SiMe3Cl", "note": "1s of C in SiMe3Cl, bonded to 3 H and Si; its own record has a doubt; its sort is unchecked against measurements. With a hole in every cell the work function is under 2 eV, so the species probably draws too many electrons.", "r²SCAN": 284.39, "RPBE": 284.45, "PBEsol": 284.32}, {"member": "SiMe3(OH)", "note": "1s of C in SiMe3(OH), bonded to 3 H and Si; its own record has a doubt; its sort is unchecked against measurements. With a hole in every cell the work function is under 2 eV, so the species probably draws too many electrons.", "r²SCAN": 284.25, "RPBE": 284.33, "PBEsol": 284.2}, {"member": "SiMe3(OMe)", "note": "1s of C in SiMe3(OMe), bonded to 3 H and O; its sort is unchecked against measurements", "r²SCAN": 286.19, "RPBE": 286.14, "PBEsol": 286.0}, {"member": "SiMe3(NH2)", "note": "1s of C in SiMe3(NH2), bonded to 3 H and Si; its own record has a doubt; its sort is unchecked against measurements. With a hole in every cell the work function is under 2 eV, so the species probably draws too many electrons.", "r²SCAN": 284.33, "RPBE": 284.39, "PBEsol": 284.28}, {"member": "SiMe3(NMe2)", "note": "1s of C in SiMe3(NMe2), bonded to 3 H and N; its sort is unchecked against measurements", "r²SCAN": 285.58, "RPBE": 285.56, "PBEsol": 285.45}, {"member": "SiMe3(NC4H8)", "note": "1s of C in SiMe3(NC4H8), bonded to 2 H, N and C; its sort is unchecked against measurements", "r²SCAN": 285.41, "RPBE": 285.42, "PBEsol": 285.34}], "agreement": {"margin": 0.1, "all methods": {"on_each_member's_sign": {"agree": 7, "disagree": 0}, "on_each_pair's_order": {"agree": 19, "disagree": 0, "too_close_to_tell": 2}}, "RPBE against r²SCAN": {"on_each_member's_sign": {"agree": 7, "disagree": 0}, "on_each_pair's_order": {"agree": 19, "disagree": 0, "too_close_to_tell": 2}, "mean_difference": 0.0343, "mean_absolute_difference_as_percent_of_the_mean_size": 0.0, "mean_absolute_difference_in_changes_between_members_as_percent_of_their_mean_size": 7.5}, "PBEsol against r²SCAN": {"on_each_member's_sign": {"agree": 7, "disagree": 0}, "on_each_pair's_order": {"agree": 19, "disagree": 0, "too_close_to_tell": 2}, "mean_difference": -0.0871, "mean_absolute_difference_as_percent_of_the_mean_size": 0.0, "mean_absolute_difference_in_changes_between_members_as_percent_of_their_mean_size": 6.4}}}, {"quantity": "shift from the substrate's own line, of a surface atom that the species has changed, in eV", "methods_and_checks": ["Plane-wave PAW DFT in VASP 6.6.1, as the difference of total energies with and without a core hole, corrected on a surface for the hole's periodic images. Each functional takes the same structure, which r²SCAN+rVV10 in our DFT code relaxed, mostly from a learned potential's proposal. Each element's binding energies are tied to one measured line, so the functionals' agreement on their size shows little, and it's their changes between members that test them. The runs have a frozen core, and on our test molecules r²SCAN's 2p shifts of Al, Si, P and S were on average 6 to 7% larger than all-electron PySCF's, by up to 0.6 eV, and some metals' were off by as large a share or more. A small shift whose initial- and final-state parts nearly cancel can be off by a larger one. A member with unlike atoms of an element gives the sort that its note names. Unless the quantity names an element, that atom can be of another element from one member to the next, as the one that binds comes first. Outside metals each face has its own zero, its vacuum level, so a change of binding energy between faces includes that of their potentials, and spectra wouldn't show it as it stands. Members can differ in their site and coverage, and their own records have the known errors."], "members": [{"member": "SiHMe3", "note": "2p3/2 of surface Cu bonded to H and 9 Cu; its sort is unchecked against measurements", "r²SCAN": 0.0, "RPBE": 0.0, "PBEsol": 0.01}, {"member": "SiMe3Cl", "note": "2p3/2 of surface Cu bonded to 9 Cu, and to Cl of the species; its sort is unchecked against measurements", "r²SCAN": -0.25, "RPBE": -0.27, "PBEsol": -0.27}, {"member": "SiMe3(OH)", "note": "2p3/2 of surface Cu bonded to 9 Cu, and to O of the species; its sort is unchecked against measurements", "r²SCAN": -0.38, "RPBE": -0.39, "PBEsol": -0.39}, {"member": "SiMe3(OMe)", "note": "2p3/2 of surface Cu bonded to 9 Cu, and to O of the species; its sort is unchecked against measurements", "r²SCAN": -0.39, "RPBE": -0.4, "PBEsol": -0.42}, {"member": "SiMe3(NH2)", "note": "2p3/2 of surface Cu bonded to 9 Cu, and to N of the species; its sort is unchecked against measurements", "r²SCAN": -0.32, "RPBE": -0.31, "PBEsol": -0.31}, {"member": "SiMe3(NMe2)", "note": "2p3/2 of surface Cu bonded to 9 Cu, and to N of the species; its sort is unchecked against measurements", "r²SCAN": -0.42, "RPBE": -0.43, "PBEsol": -0.44}, {"member": "SiMe3(NC4H8)", "note": "2p3/2 of surface Cu bonded to 9 Cu, and to N of the species; its sort is unchecked against measurements", "r²SCAN": -0.45, "RPBE": -0.46, "PBEsol": -0.47}], "agreement": {"margin": 0.1, "all methods": {"on_each_member's_sign": {"agree": 6, "disagree": 0, "too_close_to_tell": 1}, "on_each_pair's_order": {"agree": 11, "disagree": 0, "too_close_to_tell": 10}}, "RPBE against r²SCAN": {"on_each_member's_sign": {"agree": 6, "disagree": 0, "too_close_to_tell": 1}, "on_each_pair's_order": {"agree": 11, "disagree": 0, "too_close_to_tell": 10}, "mean_difference": -0.00714, "mean_absolute_difference_as_percent_of_the_mean_size": 3.2, "mean_absolute_difference_in_changes_between_members_as_percent_of_their_mean_size": 6.3}, "PBEsol against r²SCAN": {"on_each_member's_sign": {"agree": 6, "disagree": 0, "too_close_to_tell": 1}, "on_each_pair's_order": {"agree": 11, "disagree": 0, "too_close_to_tell": 10}, "mean_difference": -0.0114, "mean_absolute_difference_as_percent_of_the_mean_size": 5.4, "mean_absolute_difference_in_changes_between_members_as_percent_of_their_mean_size": 10.8}}}, {"quantity": "O 1s binding energy from the Fermi level, in eV", "methods_and_checks": ["Plane-wave PAW DFT in VASP 6.6.1, as the difference of total energies with and without a core hole, corrected on a surface for the hole's periodic images. Each functional takes the same structure, which r²SCAN+rVV10 in our DFT code relaxed, mostly from a learned potential's proposal. Each element's binding energies are tied to one measured line, so the functionals' agreement on their size shows little, and it's their changes between members that test them. The runs have a frozen core, and on our test molecules r²SCAN's 2p shifts of Al, Si, P and S were on average 6 to 7% larger than all-electron PySCF's, by up to 0.6 eV, and some metals' were off by as large a share or more. A small shift whose initial- and final-state parts nearly cancel can be off by a larger one. A member with unlike atoms of an element gives the sort that its note names. Unless the quantity names an element, that atom can be of another element from one member to the next, as the one that binds comes first. Outside metals each face has its own zero, its vacuum level, so a change of binding energy between faces includes that of their potentials, and spectra wouldn't show it as it stands. Members can differ in their site and coverage, and their own records have the known errors."], "members": [{"member": "SiMe3(OH)", "note": "1s of O in SiMe3(OH), bonded to H and Si, and to Cu of the surface; its sort is unchecked against measurements", "r²SCAN": 532.4, "RPBE": 532.34, "PBEsol": 532.32}, {"member": "SiMe3(OMe)", "note": "1s of O in SiMe3(OMe), bonded to C and Si, and to Cu of the surface; its sort is unchecked against measurements", "r²SCAN": 532.25, "RPBE": 532.22, "PBEsol": 532.23}], "agreement": {"margin": 0.1, "all methods": {"on_each_member's_sign": {"agree": 2, "disagree": 0}, "on_each_pair's_order": {"agree": 0, "disagree": 0, "too_close_to_tell": 1}}, "RPBE against r²SCAN": {"on_each_member's_sign": {"agree": 2, "disagree": 0}, "on_each_pair's_order": {"agree": 1, "disagree": 0}, "mean_difference": -0.045, "mean_absolute_difference_as_percent_of_the_mean_size": 0.0, "mean_absolute_difference_in_changes_between_members_as_percent_of_their_mean_size": 20.0}, "PBEsol against r²SCAN": {"on_each_member's_sign": {"agree": 2, "disagree": 0}, "on_each_pair's_order": {"agree": 0, "disagree": 0, "too_close_to_tell": 1}, "mean_difference": -0.05, "mean_absolute_difference_as_percent_of_the_mean_size": 0.0, "mean_absolute_difference_in_changes_between_members_as_percent_of_their_mean_size": 40.0}}}, {"quantity": "N 1s binding energy from the Fermi level, in eV", "methods_and_checks": ["Plane-wave PAW DFT in VASP 6.6.1, as the difference of total energies with and without a core hole, corrected on a surface for the hole's periodic images. Each functional takes the same structure, which r²SCAN+rVV10 in our DFT code relaxed, mostly from a learned potential's proposal. Each element's binding energies are tied to one measured line, so the functionals' agreement on their size shows little, and it's their changes between members that test them. The runs have a frozen core, and on our test molecules r²SCAN's 2p shifts of Al, Si, P and S were on average 6 to 7% larger than all-electron PySCF's, by up to 0.6 eV, and some metals' were off by as large a share or more. A small shift whose initial- and final-state parts nearly cancel can be off by a larger one. A member with unlike atoms of an element gives the sort that its note names. Unless the quantity names an element, that atom can be of another element from one member to the next, as the one that binds comes first. Outside metals each face has its own zero, its vacuum level, so a change of binding energy between faces includes that of their potentials, and spectra wouldn't show it as it stands. Members can differ in their site and coverage, and their own records have the known errors."], "members": [{"member": "SiMe3(NH2)", "note": "1s of N in SiMe3(NH2), bonded to 2 H and Si, and to Cu of the surface; its sort is unchecked against measurements", "r²SCAN": 398.91, "RPBE": 398.91, "PBEsol": 398.88}, {"member": "SiMe3(NMe2)", "note": "1s of N in SiMe3(NMe2), bonded to 2 C and Si, and to Cu of the surface; its own record has a doubt; its sort is unchecked against measurements. With a hole in every cell the work function is under 2 eV, so the species probably draws too many electrons.", "r²SCAN": 399.0, "RPBE": 399.03, "PBEsol": 399.06}, {"member": "SiMe3(NC4H8)", "note": "1s of N in SiMe3(NC4H8), bonded to 2 C and Si, and to Cu of the surface; its sort is unchecked against measurements", "r²SCAN": 398.57, "RPBE": 398.61, "PBEsol": 398.65}], "agreement": {"margin": 0.1, "all methods": {"on_each_member's_sign": {"agree": 3, "disagree": 0}, "on_each_pair's_order": {"agree": 2, "disagree": 0, "too_close_to_tell": 1}}, "RPBE against r²SCAN": {"on_each_member's_sign": {"agree": 3, "disagree": 0}, "on_each_pair's_order": {"agree": 2, "disagree": 0, "too_close_to_tell": 1}, "mean_difference": 0.0233, "mean_absolute_difference_as_percent_of_the_mean_size": 0.0, "mean_absolute_difference_in_changes_between_members_as_percent_of_their_mean_size": 9.3}, "PBEsol against r²SCAN": {"on_each_member's_sign": {"agree": 3, "disagree": 0}, "on_each_pair's_order": {"agree": 2, "disagree": 0, "too_close_to_tell": 1}, "mean_difference": 0.0367, "mean_absolute_difference_as_percent_of_the_mean_size": 0.0, "mean_absolute_difference_in_changes_between_members_as_percent_of_their_mean_size": 25.6}}}]}